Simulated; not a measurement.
{"formula": "TlPbInF6", "space_group": "Imma", "property": "relaxed structure and formation energy", "method": {"name": "r²SCAN", "program": "dft", "known_error": "On oxides and halides in our tests, it missed measured formation enthalpies by 0.07 eV per atom and volumes by 1% on average. Its competing phases and elements may have used any of our builds. Put on one zero, their energies agreed within 0.13 meV per atom in nine of ten, but about one magnetic run in fifty ended in another state."}, "notes": ["A learned potential took the relaxation's first steps, and DFT finished it. No distortion of lower symmetry was looked for, except any that an order of spins or orbitals brings, so the crystal may be unstable against one.", "The values with spin–orbit coupling rest on a further run, with no atom moved. All the others leave it out. In our tests on four compounds of Pb, formation energies lay 0.12 eV per atom below measured enthalpies on average without the coupling, and 0.03 below with it.", "The hull is built from a list of measured and predicted phases of these elements, in the same method. Most of those were relaxed by a learned potential and then loosely by DFT, which in a few left the potential's cell as it was.", "Without spin–orbit coupling, which lowers free atoms of Tl, Pb, Bi and Po, the cohesive energy is too high.", "A label such as F1 counts that element's sites, in the structure's order.", "Our list of phases has no other structure of this formula, so none was compared.", "Without spin–orbit coupling, the gap in r²SCAN of a halide of Tl or Pb is typically about 10% too narrow.", "With spin–orbit coupling a gap in r²SCAN is usually too narrow, so it needn't be nearer the real one than the gap without."], "values": {"formation_energy_eV_per_atom": -2.493, "energy_above_hull_meV_per_atom": 69, "cohesive_energy_eV_per_atom": 3.89, "band_gap_eV": 4.11, "gap_is_direct": false, "least_direct_gap_eV": 4.14, "density_g_per_cm3": 6.43, "volume_Å3_per_atom": 18.38, "magnetic_order": "none", "formation_energy_with_spin_orbit_eV_per_atom": -2.426, "band_gap_with_spin_orbit_eV": 3.91, "least_direct_gap_with_spin_orbit_eV": 3.95, "dimensions_of_bonding": 3, "is_polar": false, "nearest_neighbours_Å": {"In–F": 2.05, "Pb–F": 2.41, "Tl–F": 2.86}, "neighbours": {"Tl": "9 F (1 at 2.86, 4 at 3.01 and 4 at 3.25 Å)", "Pb": "8 F (2 at 2.41, 4 at 2.61 and 2 at 2.73 Å)", "In": "6 F (4 at 2.05 and 2 at 2.12 Å) [InF₆ octahedron, angles 82 to 98°]", "F1": "2 In at 2.12 Å (136° apart) and 2 Pb at 2.73 Å", "F2": "2 Pb at 2.41 Å (109° apart) and 1 Tl at 2.86 Å", "F3": "1 In at 2.05 Å, 1 Pb at 2.61 Å (In–F–Pb 111°) and 2 Tl at 3.01 and 3.25 Å"}, "shortest_distances_of_other_pairs_Å": {"Pb–In": 3.86, "In–In": 3.92, "Pb–Pb": 3.93}, "lowest_mixture_of_other_formulas": [{"formula": "Pb2InF7", "space_group": "P2_1/c", "share_of_atoms": 0.556, "formation_energy_eV_per_atom": -2.689, "structure_is_from": "the Materials Project"}, {"formula": "Tl2InF5", "space_group": "C2/c", "share_of_atoms": 0.444, "formation_energy_eV_per_atom": -2.404, "structure_is_by_analogy": true}], "energy_above_that_mixture_meV_per_atom": 69}, "structure": {"cell": {"a": 7.857, "b": 7.849, "c": 10.728}, "sites": [["Tl", "4e", 0, 0.25, 0.6462], ["Pb", "4c", 0.25, 0.25, 0.25], ["In", "4a", 0, 0, 0], ["F", "4e", 0, 0.25, 0.0736], ["F", "4e", 0, 0.25, 0.38], ["F", "16j", 0.1842, 0.0346, 0.867]], "relaxed_in": "r²SCAN", "before_relaxation": {"source": "a calculated one from the Alexandria database", "space_group": "Imma", "cell": {"a": 7.971, "b": 8.026, "c": 10.939}, "sites": [["Tl", "4e", 0, 0.25, 0.6392], ["Pb", "4c", 0.25, 0.25, 0.25], ["In", "4a", 0, 0, 0], ["F", "4e", 0, 0.25, 0.0708], ["F", "4e", 0, 0.25, 0.3771], ["F", "16j", 0.1851, 0.0303, 0.8676]]}}, "notes_on_the_results": {"notes": ["Through its 9 F, Tl shares faces with 2 Tl, edges with 4 Pb and 2 In, and corners with 2 Pb and 4 In. Through its 8 F, Pb shares edges with 4 Tl, 2 Pb and 4 In, and corners with 2 Tl. Through its 6 F, In shares edges with 2 Tl and 4 Pb, and corners with 4 Tl and 2 In (In–F–In 136°).", "The formation energy is relative to hcp Tl, fcc Pb, tetragonal In and F₂ molecules.", "No moments survive from a start with parallel spins.", "The band gap is indirect, from the zone-boundary point k = (0, 0.5, 0.5) to the zone-boundary point k = (0, 0, 1). The least direct gap lies at the zone-boundary point k = (0, 0, 1). Here k is in the reciprocal axes of the conventional cell."]}, "run_times": {"relaxation_and_ground_state": ["The learned potential PET-MAD, first guess at the structure, which DFT may not use (18 atoms): 16 s on 4 vCPUs (AMD EPYC).", "r²SCAN single point, 2 runs (18 atoms): 12 s (16 k-points) and 14 s (3×3×3 k-mesh, spin-polarised) on 4 vCPUs (Intel Xeon).", "r²SCAN relaxation (18 atoms, 3×3×3 k-mesh, 8 steps): 21 s on 4 vCPUs (Intel Xeon).", "r²SCAN relaxation (18 atoms, 5×5×5 k-mesh, 2 steps): 14 s on 16 vCPUs (Intel Xeon).", "r²SCAN single point with band energies (18 atoms, 3×3×3 k-mesh, bands at 56 k-points): 7 s on 16 vCPUs (Intel Xeon).", "r²SCAN single point with band energies (18 atoms, 3×3×3 k-mesh, bands at 20 k-points): 15 s on 4 vCPUs (Intel Xeon).", "r²SCAN+SOC single point with band energies, 2 runs (18 atoms, 16 k-points): 16 s (with a search for the band edges over many further k-points) and 20 s (bands at 10 k-points) on 16 vCPUs (Intel Xeon).", "Together these used 20 vCPU-minutes."]}}